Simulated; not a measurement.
{"property": "XPS core-level shifts at a defect", "host": "4H-SiC", "formula": "SiC", "space_group": "P6_3mc", "defect": "Al on a site of Si next to an interstitial C", "symbol": "Al_Si–C_i(+3)", "charge": 3, "series": ["Core-level shifts of Al in 4H-SiC", "Core-level shifts of the host's atoms around a guest on a site of Si next to an interstitial C in 4H-SiC"], "method": "Every value is calculated by DFT, and not measured, in the plane-wave PAW program VASP 6.6.1. The cell has 160 sites, on a lattice from r²SCAN in our DFT code, with one mean-value k-point, a cutoff of 410 eV and the PAW files Al_GW, C and Si_GW. The start is the lowest state of this charge in an earlier search of many sites, shapes and spins, in r²SCAN and HSE06. Its relaxation is in the meta-GGA r²SCAN, as a closed shell. That state's bonds, charges and core levels are used to choose at most three atoms, within 5.5 Å of the defect. On that structure, r²SCAN, the screened hybrid HSE06 and the GGA PBEsol give each one's binding energy as the difference of two total energies (ΔSCF), without and with a whole core hole. Its electron leaves the cell, the valence electrons relax, and the atoms and the other core electrons are held. The hole has no spin, and there is no spin–orbit coupling. Such an energy holds a constant of the PAW file, so only its shift is given, from a reference in the same supercell. Our own code aligns each cell with the perfect one by its far atoms' core levels, and takes out the potential of a charged defect's images, as Kumagai and Oba's point charges (Phys. Rev. B 89, 195205) in the crystal's calculated static permittivity. Bader charges are from critic2, with the smooth valence density summed in the whole density's basins, so they can differ from all-electron ones. The warm-ups start from neutral atoms' density, which in a charged cell draws a harmless warning from VASP's mixer (BRMIX).", "definitions": "A positive shift is to a higher binding energy. It's that between two peaks of one sample, with one Fermi level, in the limit of few defects. A defect that moves the Fermi level also moves all the peaks together, which isn't counted. A charged defect's own potential is counted, with no screening by free carriers or by a nearby defect of the other sign. The initial-state part is from the Kohn–Sham core level in the ground state, and the screening part is the rest, which is negative where the electrons screen the hole better than at the reference. The final state is the one that an SCF with a closed shell reached, and there are no satellites, widths or intensities. Few atoms lie beside a dilute defect, so a shift doesn't show that its peak could be seen. A small v is a vacancy.", "lab_check": "This method missed its lab check, whose mark was a mean miss of 25%. On 36 shifts of a host's atom with one or two known bonds changed, r²SCAN's mean miss was 0.63 eV, or 56% of the measured shifts' mean size (59% in HSE06 and 52% in PBEsol). Of the 34 that were measured at 0.3 eV or more, it gave 33 the right sign and 1 almost no shift, but it gave the smaller shift of Si–H in silicon the wrong sign. All are lines of O, C, Si, Ge or As, so no metal's line was checked, and none was measured at a lone defect in a bulk crystal. They are of the same bond at a surface, at an interface or in a film, where its strain, screening and charge differ. Our shift was too large in 13 of the 14 where our defect was charged (mostly O–H), and too small in 15 of the 22 where it was neutral. On 6 shifts between two forms of a guest, mostly in heavily doped or implanted samples, r²SCAN's mean miss was 2.55 eV (89%), with every sign right. Most of that miss is from two shifts in SiO₂ between forms of opposite charge, which it made about 2.5 times too large.", "known_error": "In our tests in r²SCAN, a cell about twice as large moved 35 shifts at 16 charged defects by a mean 0.02 eV (1.5% of their mean size) and at most 0.08, and 12 shifts at 6 neutral ones by a mean 0.04 eV (6%) and at most 0.15, at a deep defect in silicon. A cutoff of 600 eV with harder PAW files for the light elements moved 20 shifts by a mean 0.01 eV (0.7%). Like atoms' core levels in the perfect cells differ by up to 0.04 eV, and mostly by under 0.01, so a shift of under 0.1 eV means little. Searching 61 defects again, with three times the random moves, found a lower state at 7 of their 183 stable charges (4%).", "notes": ["In our tests on a few gas molecules, the frozen core of this PAW file for Al put two Al 2p shifts a mean 0.15 eV (12%) off all-electron ΔSCF's in PySCF.", "In our tests on a few gas molecules, the frozen core of this PAW file for Si made Si 2p shifts about 10% larger than all-electron ΔSCF's in PySCF with bonds to F or Cl, and about 20% with bonds to O."], "lines": [{"line": "Al 2p", "atom": "Al1", "which": "the defect's own Al", "neighbours_in_r²SCAN": "5 C at 1.87 to 2.13 Å and 2 Si at 2.49 Å", "Bader_charge_in_r²SCAN_e": 2.32, "against": "the line of Al_Si(-1) in the same crystal", "shift_eV": {"r²SCAN": 2.88, "HSE06": 2.95, "PBEsol": 2.73}, "agreement_between_methods": "The three methods agree on the sign. They span 0.22 eV, or 8% of their mean size.", "parts_in_r²SCAN_eV": {"initial_state": 2.91, "screening": -0.03}, "alignment_and_images_included_in_r²SCAN_eV": 1.36, "reference_sites_in_r²SCAN": [{"neighbours": "4 C at 1.97 to 1.98 Å", "Bader_charge_e": 2.29}]}, {"line": "C 1s", "atom": "C2", "which": "part of the defect itself, on no site of C's own or sharing one", "neighbours_in_r²SCAN": "2 C at 1.32 to 1.35 Å and 1 Al at 2.03 Å", "Bader_charge_in_r²SCAN_e": -0.97, "against": "the mean line of C's sites in the perfect crystal", "no_value": {"r²SCAN": "With the core hole, the far atoms feel about half of the usual charge or less, by a rough test of ours. So unless a filled defect level is only polarised, the valence band may have given the defect much of an electron, leaving a hole spread over the cell, whose energy this cell can't give."}}, {"line": "Si 2p", "atom": "Si16", "which": "the Si whose bonds the defect changes most, or one of several such, which is on or near a site of its own, 2.7 Å from the nearest part of the defect", "neighbours_in_r²SCAN": "3 C at 1.81 to 1.86 Å", "Bader_charge_in_r²SCAN_e": 2.57, "against": "the line of Si on the same kind of site in the perfect crystal", "shift_eV": {"r²SCAN": 1.98, "HSE06": 2.14, "PBEsol": 1.89}, "shift_from_the_mean_line_of_all_its_sites_eV": {"r²SCAN": 2.0, "HSE06": 2.16, "PBEsol": 1.91}, "agreement_between_methods": "The three methods agree on the sign. They span 0.25 eV, or 12% of their mean size.", "parts_in_r²SCAN_eV": {"initial_state": 2.15, "screening": -0.17}, "alignment_and_images_included_in_r²SCAN_eV": 0.97, "reference_sites_in_r²SCAN": [{"share": 0.5, "neighbours": "4 C at 1.88 to 1.89 Å", "Bader_charge_e": 2.74, "shift_from_the_mean_eV": -0.02}, {"is_this_atom's": true, "share": 0.5, "neighbours": "4 C at 1.89 to 1.90 Å", "Bader_charge_e": 2.73, "shift_from_the_mean_eV": 0.02}]}], "structure_in_r²SCAN": {"shape": "One Al lies 0.96 Å from a 4-fold site of Si, with 5 C at 1.87 to 2.13 Å and 2 Si at 2.49 Å. One C lies between the sites, with 2 C at 1.32 to 1.35 Å and 1 Al at 2.03 Å. Those two atoms are 2.03 Å apart. Of the host's other atoms, these have drawn apart: Si–C from 1.90 to 2.53 Å. The site of Si that holds Al is of kind 1 of 2, which has 4 C at 1.88 to 1.89 Å in the perfect crystal.", "largest_force_eV_per_Å": 0.02, "triplet_above_the_closed_shell_at_this_structure_and_k_point_eV": 1.42, "nearest_and_most_shifted_atoms": {"columns": "atom, x, y and z (Å from the defect's middle), Bader charge (e), and initial-state shift (eV; Al 2p, C 1s and Si 2p) from its own site in the perfect crystal, or for one of the defect's own atoms from its reference", "rows": ["Al1 0.468 -0.271 -0.858 +2.32 +2.91", "C2 -0.468 0.271 0.858 -0.97 +4.99", "C3 0.143 -0.080 1.970 -1.00 +3.30", "C4 -1.230 0.708 -0.161 -1.13 +3.27", "C5 0.254 -2.121 -0.662 -2.78 +0.53", "C6 1.963 0.842 -0.661 -2.78 +0.53", "C7 0.296 -0.172 -2.983 -2.79 +2.19", "Si8 -1.449 -1.114 2.658 +2.71 +1.57", "Si9 0.242 1.816 2.660 +2.70 +1.56", "Si10 0.250 -2.106 -2.522 +2.74 +1.09", "Si11 1.948 0.837 -2.521 +2.74 +1.10", "Si12 -1.275 2.659 0.149 +2.73 +1.49", "Si13 -2.947 -0.225 0.145 +2.73 +1.51", "C14 -2.897 -0.158 2.002 -2.74 +1.09", "C15 -1.313 2.593 2.005 -2.73 +1.10", "Si16 -1.294 0.742 -2.694 +2.57 +2.15", "Si17 1.830 -1.049 2.573 +2.70 +1.59"]}, "references": {"Al_Si(-1)": "One Al lies on a 4-fold site of Si, with 4 C at 1.97 to 1.98 Å. The site of Si that holds Al is of kind 2 of 2, which has 4 C at 1.89 to 1.90 Å in the perfect crystal."}, "primitive_cell_Å": ["3.0779 0.0000 0.0000", "-1.5390 2.6655 0.0000", "0.0000 0.0000 10.0772"], "supercell_matrix": [[0, 4, 0], [2, -1, -1], [-5, -2, 0]], "nearest_image_Å": 12.3}, "run_times": ["r²SCAN relaxation in VASP, with core levels and a triplet's single point, 2 runs (160 to 161 atoms): 237 to 763 s each on 16 vCPUs (Intel Xeon).", "r²SCAN relaxation of the perfect cell in VASP, with core levels and Bader charges (160 atoms): 369 s on 16 vCPUs (AMD EPYC).", "r²SCAN single point in VASP, and its Bader charges in critic2, 3 runs (160 to 161 atoms): 158 to 369 s each on 16 vCPUs (AMD EPYC, Intel Xeon).", "r²SCAN single points without a core hole and with each, in VASP, from a semilocal warm-up, 4 runs (160 to 161 atoms): 347 to 752 s each on 16 vCPUs (AMD EPYC, Intel Xeon).", "HSE06 single point without a core hole, in VASP, from a semilocal warm-up, 3 runs (160 to 161 atoms): 651 to 926 s each on 16 vCPUs (AMD EPYC).", "HSE06 single point with a core hole, in VASP, from a semilocal warm-up, 7 runs (160 to 161 atoms): 397 to 755 s each on 16 vCPUs (AMD EPYC, Intel Xeon).", "PBEsol single points without a core hole and with each, in VASP, from a semilocal warm-up, 4 runs (160 to 161 atoms): 165 to 368 s each on 16 vCPUs (AMD EPYC, Intel Xeon).", "PBEsol single point without a core hole, in VASP, from a semilocal warm-up (160 atoms): 72 s on 16 vCPUs (AMD EPYC)."]}